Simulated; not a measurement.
{"material": "amorphous SiO₂/largely crystalline HfO₂ with an oxide layer of 50% Lu and 50% Nb", "family": "dipole layers between amorphous silica and largely crystalline hafnia", "design": {"dopant": "Nb", "codopant": "Lu", "share": 50}, "added_cations_1e14_per_cm2": {"Lu": 3.63, "Nb": 3.63}, "method": "Learned potentials made this structure. NEP89 quenched the two films, and PET-MAD relaxed them, and then, with every mass set to 25 u, melted the middle of the stack at 5000 K, held it at 3200 K for 4.5 ps, cooled it to 1400 K in 9 ps and then to 100 K, and relaxed it. r²SCAN at 500 eV (PAW, Γ point, dipole correction) then relaxed it for up to 12 steps, towards 0.12 eV/Å. Atoms tagged 0 stayed where the potentials put them, and those tagged 2 moved as one body. The undoped stacks' and crystalline oxides' values were calculated beforehand in the DFT code, with the same PAW files. A threshold shift is the vacuum step of a blank, which is the same stack with a layer of HfO₂, less this stack's.", "check_against_measurements": "This method missed its check: for six elements, differences between mean shifts were 0.32 V off, where 0.25 was allowed and predicting no change gives 0.44. That supports a large change's direction, and not its size. The other quantities are unchecked. No measured shift was compared for Lu. No measured shift was compared for Nb.", "limits": "There is no silicon channel, gate metal or fixed charge, and the layer was put at the interface by hand. The potentials have no explicit long-range electrostatics. PET-MAD's energies favour large dipoles more than r²SCAN's do, so it probably exaggerates differences between layers. The slab's free faces can set its gap. The melt's height is fixed by an assumed volume for each oxide, which the added thickness mostly repeats.", "note": "This is one small glass. Its step scatters from glass to glass by 0.6 to 1.2 V, depending on the layer, so only the mean of many is a prediction. A state's shares are as the DFT code divides it among the atoms, and another division would give other shares.", "zero_of_the_shifts": "The blank only adds HfO₂ to HfO₂, which should shift nothing, yet its vacuum step lies 0.26 ± 0.05 V from that of the stack with no layer, for an unknown cause. So the zero of these shifts is unsure by about that much, and those from the blank were mostly more negative than the measured ones.", "threshold_shift_of_all_cells_V": {"mean": 0.104, "standard_error": 0.074, "cells": 128, "mean_from_the_stack_with_no_layer": 0.369}, "r2SCAN": {"vacuum_step_hafnia_less_silica_eV": -1.875, "slab_gap_eV": 3.362, "highest_filled_state_shares": {"Si": 0.03, "O": 0.88, "Hf": 0.0, "Nb": 0.0, "Lu": 0.09}, "lowest_empty_state_shares": {"Si": 0.01, "O": 0.33, "Hf": 0.08, "Nb": 0.58, "Lu": 0.0}, "threshold_shift_V": 0.914, "largest_force_left_eV_per_angstrom": 0.106, "dopants": {"Lu": {"effective_coordination_number": 4.88, "oxygen_bond_angstrom": 2.165, "share_of_its_oxygens_on_Si": 0.5, "share_of_its_oxygens_on_Hf": 0.22}, "Nb": {"effective_coordination_number": 4.24, "oxygen_bond_angstrom": 1.894, "share_of_its_oxygens_on_Si": 0.21, "share_of_its_oxygens_on_Hf": 0.47}}, "Si_O_Si_bridges": 42, "oxygens_on_one_Si": 12, "O_O_bonds": 0}, "structure_from_the_learned_potentials": {"cell_angstrom": [10.5, 10.5, 29.0], "elements": "Si O Si O O Si Si O Si O O O O Si O Si O O O O Si O Si O O Si Si Si O O O O Si O O Si O O O Si O O O Si O Si O O O O O O O Si Si O O O O O O O Si Si Si O Si O O Si O O Hf Hf Hf Hf Hf O O O Hf Hf O Hf Hf O O O O O O Hf O O O O O O Hf Hf O Hf O O O O O O Hf O O O Hf O Hf O Hf Hf O O O O O Hf O Hf O O O O O Hf Hf O Hf Hf O O O O O O O O Nb Nb O Lu O Lu O O O O O O Lu O O O O Nb O O O Lu O Nb", "tags": "111100101001000000000101111000010101001010100010101100110001111111110011222122222111221121121212111112121112121222121121221212121221122121112122111111111111111111111111", "positions_angstrom": [[7.066, 4.74, 8.888], [4.978, 2.746, 12.026], [9.576, 0.791, 10.954], [9.373, 10.399, 12.26], [0.617, 8.298, 5.522], [5.634, 7.336, 8.202], [4.681, 3.337, 10.559], [6.863, 6.361, 8.652], [9.58, 7.501, 10.587], [8.092, 10.269, 7.598], [0.619, 5.64, 5.658], [4.833, 8.035, 9.431], [3.835, 1.949, 5.032], [0.667, 4.243, 6.488], [4.625, 6.351, 7.376], [8.202, 0.136, 6.004], [4.425, 3.103, 7.273], [7.179, 9.641, 5.192], [0.771, 4.534, 8.086], [8.822, 2.155, 8.232], [4.677, 1.736, 8.111], [5.726, 4.143, 9.614], [8.435, 2.931, 6.865], [2.382, 9.176, 9.659], [5.184, 2.843, 14.815], [2.674, 5.817, 11.248], [4.886, 9.483, 13.003], [1.352, 7.004, 6.118], [7.817, 1.752, 5.881], [5.42, 7.312, 5.03], [9.778, 3.491, 6.165], [10.251, 8.702, 9.764], [3.579, 0.453, 5.674], [7.51, 3.605, 12.308], [2.006, 3.444, 6.055], [3.664, 8.545, 10.435], [9.753, 10.49, 5.523], [1.272, 7.04, 7.751], [3.79, 9.438, 14.232], [5.799, 8.831, 5.596], [4.219, 9.606, 11.526], [2.869, 7.014, 5.569], [5.656, 8.086, 13.393], [7.788, 0.97, 8.646], [6.238, 1.427, 8.435], [0.658, 9.84, 6.02], [8.247, 4.324, 9.891], [2.009, 0.063, 5.465], [9.79, 6.319, 9.461], [0.725, 9.852, 7.628], [8.142, 0.505, 10.13], [8.126, 7.783, 11.14], [3.978, 0.544, 7.252], [3.627, 3.347, 5.877], [0.236, 5.805, 12.701], [0.436, 0.551, 10.04], [5.976, 8.555, 7.189], [4.214, 4.76, 5.278], [7.401, 4.099, 7.388], [1.858, 5.46, 12.624], [0.053, 7.21, 11.907], [4.062, 2.161, 9.59], [8.744, 3.747, 11.339], [0.706, 5.958, 8.812], [8.898, 2.654, 15.842], [3.703, 4.57, 11.18], [0.879, 9.705, 9.246], [9.888, 4.733, 11.916], [4.566, 9.791, 5.114], [4.319, 6.324, 5.774], [9.589, 2.38, 11.179], [1.78, 5.817, 9.967], [6.866, 4.376, 22.438], [9.453, 2.622, 23.537], [4.202, 9.625, 23.529], [2.734, 4.41, 18.652], [9.455, 9.622, 23.534], [8.306, 0.876, 23.962], [5.456, 6.123, 21.954], [2.735, 6.124, 22.149], [1.619, 4.375, 22.44], [5.263, 6.046, 19.831], [1.155, 2.549, 18.277], [10.338, 2.65, 19.808], [9.452, 6.121, 23.536], [5.497, 4.378, 23.913], [9.038, 9.611, 18.162], [1.316, 4.312, 20.297], [0.246, 7.877, 23.903], [6.684, 7.868, 20.294], [3.912, 2.157, 18.907], [1.619, 7.876, 22.433], [2.276, 2.931, 14.155], [8.305, 4.375, 23.964], [1.329, 9.581, 18.136], [0.246, 4.371, 23.91], [3.75, 9.831, 18.822], [9.352, 0.858, 19.856], [2.786, 7.829, 18.54], [2.45, 0.836, 18.574], [4.121, 4.357, 20.15], [6.868, 7.87, 22.434], [1.355, 0.827, 20.291], [2.732, 2.627, 22.153], [4.143, 7.766, 20.073], [7.993, 3.907, 16.354], [4.289, 5.858, 14.603], [0.208, 2.617, 21.954], [5.622, 2.788, 19.839], [7.987, 6.121, 22.143], [3.364, 8.12, 16.549], [5.453, 2.633, 21.953], [6.869, 0.875, 22.435], [2.732, 9.626, 22.141], [10.457, 9.567, 19.692], [5.495, 0.877, 23.902], [4.771, 2.466, 16.706], [5.375, 9.459, 19.892], [8.306, 7.868, 23.962], [9.451, 4.511, 19.293], [7.981, 2.627, 22.148], [3.056, 7.879, 23.96], [6.332, 0.814, 20.232], [4.203, 2.627, 23.539], [1.377, 7.916, 20.238], [1.616, 0.875, 22.435], [9.019, 6.733, 17.182], [3.056, 0.874, 23.96], [8.31, 1.906, 14.599], [0.204, 9.626, 21.949], [5.496, 7.876, 23.906], [7.834, 7.903, 18.432], [7.66, 4.454, 18.177], [3.055, 4.378, 23.97], [4.204, 6.126, 23.539], [0.133, 6.118, 19.844], [5.455, 9.621, 21.946], [9.356, 7.712, 19.799], [3.105, 1.094, 16.576], [6.689, 4.497, 20.351], [0.211, 6.12, 21.956], [9.014, 1.572, 17.103], [0.246, 0.87, 23.908], [7.978, 9.622, 22.152], [1.547, 2.508, 15.756], [7.81, 0.752, 18.3], [10.379, 3.367, 15.742], [2.161, 9.723, 15.631], [6.723, 6.202, 18.398], [3.904, 4.038, 13.534], [1.429, 6.097, 18.348], [7.696, 2.591, 19.093], [5.67, 3.794, 17.965], [6.16, 7.561, 16.176], [0.654, 8.256, 15.594], [6.142, 0.014, 13.018], [7.853, 9.07, 12.754], [3.34, 7.259, 11.392], [3.007, 3.684, 16.755], [8.523, 8.2, 14.554], [10.301, 5.865, 14.253], [4.737, 7.552, 15.168], [0.865, 0.863, 15.409], [6.615, 9.515, 18.317], [6.288, 1.263, 17.27], [6.646, 2.09, 13.39], [3.879, 6.063, 18.293], [9.709, 7.212, 15.465]]}, "structure_after_r2SCAN": {"cell_angstrom": [10.5, 10.5, 29.0], "elements": "Si O Si O O Si Si O Si O O O O Si O Si O O O O Si O Si O O Si Si Si O O O O Si O O Si O O O Si O O O Si O Si O O O O O O O Si Si O O O O O O O Si Si Si O Si O O Si O O Hf Hf Hf Hf Hf O O O Hf Hf O Hf Hf O O O O O O Hf O O O O O O Hf Hf O Hf O O O O O O Hf O O O Hf O Hf O Hf Hf O O O O O Hf O Hf O O O O O Hf Hf O Hf Hf O O O O O O O O Nb Nb O Lu O Lu O O O O O O Lu O O O O Nb O O O Lu O Nb", "tags": "111100101001000000000101111000010101001010100010101100110001111111110011222122222111221121121212111112121112121222121121221212121221122121112122111111111111111111111111", "positions_angstrom": [[7.124, 4.758, 8.871], [5.154, 2.738, 11.954], [9.612, 0.811, 10.902], [9.573, 10.388, 12.192], [0.617, 8.298, 5.522], [5.634, 7.336, 8.202], [4.771, 3.342, 10.518], [6.863, 6.361, 8.652], [9.767, 7.534, 10.66], [8.092, 10.269, 7.598], [0.619, 5.64, 5.658], [4.862, 8.046, 9.427], [3.835, 1.949, 5.032], [0.667, 4.243, 6.488], [4.625, 6.351, 7.376], [8.202, 0.136, 6.004], [4.425, 3.103, 7.273], [7.179, 9.641, 5.192], [0.771, 4.534, 8.086], [8.822, 2.155, 8.232], [4.677, 1.736, 8.111], [5.821, 4.095, 9.567], [8.435, 2.931, 6.865], [2.506, 9.355, 9.667], [5.496, 2.835, 14.689], [2.827, 5.848, 11.213], [5.167, 9.496, 12.949], [1.352, 7.004, 6.118], [7.817, 1.752, 5.881], [5.42, 7.312, 5.03], [9.778, 3.491, 6.165], [10.464, 8.735, 9.87], [3.579, 0.453, 5.674], [7.639, 3.938, 12.352], [2.006, 3.444, 6.055], [3.743, 8.629, 10.434], [9.753, 10.49, 5.523], [1.272, 7.04, 7.751], [4.113, 9.402, 14.2], [5.799, 8.831, 5.596], [4.43, 9.627, 11.51], [2.869, 7.014, 5.569], [5.985, 8.108, 13.322], [7.788, 0.97, 8.646], [6.238, 1.427, 8.435], [0.658, 9.84, 6.02], [8.343, 4.395, 9.847], [2.009, 0.063, 5.465], [9.934, 6.35, 9.547], [0.725, 9.852, 7.628], [8.171, 0.472, 10.116], [8.317, 7.806, 11.222], [3.978, 0.544, 7.252], [3.627, 3.347, 5.877], [0.428, 5.733, 12.652], [0.449, 0.668, 9.943], [5.976, 8.555, 7.189], [4.214, 4.76, 5.278], [7.401, 4.099, 7.388], [2.056, 5.45, 12.605], [0.238, 7.191, 11.969], [4.068, 2.183, 9.59], [8.829, 3.866, 11.308], [0.802, 5.944, 8.834], [9.192, 2.53, 15.631], [3.914, 4.645, 11.169], [0.969, 9.794, 9.24], [10.161, 4.682, 11.756], [4.566, 9.791, 5.114], [4.319, 6.324, 5.774], [9.435, 2.37, 11.23], [1.967, 5.759, 9.906], [7.165, 4.245, 22.261], [9.753, 2.491, 23.36], [4.502, 9.494, 23.352], [3.054, 4.274, 18.499], [9.755, 9.491, 23.357], [8.606, 0.745, 23.785], [5.756, 5.992, 21.777], [3.034, 5.994, 21.972], [1.919, 4.244, 22.264], [5.566, 5.904, 19.665], [1.421, 2.4, 18.076], [10.65, 2.506, 19.638], [9.752, 5.99, 23.359], [5.796, 4.247, 23.736], [9.339, 9.454, 17.96], [1.627, 4.172, 20.122], [0.546, 7.746, 23.726], [7.005, 7.75, 20.115], [4.198, 2.074, 18.75], [1.919, 7.745, 22.256], [2.572, 2.888, 14.027], [8.604, 4.244, 23.788], [1.638, 9.478, 17.949], [0.545, 4.24, 23.734], [4.024, 9.747, 18.777], [9.65, 0.716, 19.644], [3.102, 7.694, 18.408], [2.756, 0.732, 18.423], [4.439, 4.224, 19.996], [7.168, 7.739, 22.258], [1.639, 0.729, 20.124], [3.032, 2.496, 21.976], [4.473, 7.635, 19.903], [8.29, 3.765, 16.18], [4.668, 5.879, 14.577], [0.507, 2.486, 21.778], [5.948, 2.652, 19.649], [8.286, 5.99, 21.966], [3.799, 8.102, 16.498], [5.753, 2.502, 21.776], [7.169, 0.744, 22.258], [3.032, 9.495, 21.964], [10.753, 9.426, 19.491], [5.795, 0.746, 23.725], [5.07, 2.364, 16.544], [5.69, 9.346, 19.728], [8.606, 7.737, 23.785], [9.766, 4.363, 19.134], [8.281, 2.496, 21.971], [3.355, 7.748, 23.783], [6.655, 0.692, 20.069], [4.502, 2.496, 23.362], [1.68, 7.796, 20.068], [1.916, 0.744, 22.258], [9.328, 6.474, 17.118], [3.355, 0.743, 23.784], [8.618, 1.844, 14.344], [0.504, 9.495, 21.772], [5.796, 7.745, 23.729], [8.094, 7.769, 18.235], [7.992, 4.349, 17.995], [3.355, 4.248, 23.793], [4.504, 5.995, 23.362], [0.418, 5.985, 19.65], [5.755, 9.49, 21.769], [9.662, 7.584, 19.602], [3.392, 0.974, 16.436], [7.011, 4.352, 20.173], [0.511, 5.99, 21.779], [9.26, 1.361, 16.818], [0.546, 0.739, 23.732], [8.278, 9.492, 21.976], [1.847, 2.358, 15.596], [8.116, 0.612, 18.091], [10.68, 3.218, 15.605], [2.436, 9.574, 15.552], [7.006, 6.064, 18.241], [4.182, 4.082, 13.49], [1.74, 5.978, 18.19], [8.026, 2.456, 18.873], [5.987, 3.67, 17.795], [6.612, 7.565, 16.113], [1.1, 7.922, 15.602], [6.398, 0.048, 12.983], [8.124, 9.069, 12.86], [3.353, 7.346, 11.372], [3.309, 3.567, 16.599], [8.945, 8.188, 14.618], [10.443, 5.67, 14.188], [5.152, 7.556, 15.124], [1.178, 0.719, 15.175], [6.902, 9.402, 18.144], [6.549, 1.135, 17.122], [6.916, 2.166, 13.206], [4.182, 5.928, 18.137], [10.047, 7.036, 15.435]]}, "run_times": ["melt and quench of 2 cells with the learned potential PET-MAD, 64 runs (168 atoms): 2,389 to 7,216 s each on 4 vCPUs (AMD EPYC, Intel Xeon).", "r²SCAN relaxation, 128 runs (168 atoms): 129 to 948 s each on 16 vCPUs (AMD EPYC, Intel Xeon).", "HSE06 single point, 4 runs (168 atoms): 418 to 875 s each on 16 vCPUs (AMD EPYC, Intel Xeon)."]}